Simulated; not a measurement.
{"formula": "CuGa2(SeO3)4", "space_group": "P2_1/c", "property": "electric field gradients and quadrupole couplings", "method": {"name": "r²SCAN+U+rVV10 (U = 3 eV on Cu)", "program": "dft", "known_error": "In our tests on 74 crystals, none a known magnet or with a U, 83 quadrupole couplings lay typically 10% from the measured ones, but small ones can be far off, and in four salts with nearly degenerate d orbitals Fe's Mössbauer splittings were mostly 1.6 to 3 times too large."}, "notes": ["The gradients are for atoms at rest. Vzz is the tensor's principal value of largest size. A coupling is the size of eQVzz/h, for the isotope's tabulated quadrupole moment Q (Stone, IAEA, INDC(NDS)-0833, 2021). A site's number counts its element's sites in the structure's order.", "The gradients are those of the magnetic state, whose order, uneven filling of the orbitals or slight distortion can give a site a gradient or an asymmetry that the structure's symmetry forbids. Where it makes a site's atoms differ, the largest is given. An NQR line leaves out the hyperfine field of that order, which would split it.", "The remaining notes are on the crystal's structure and ground state.", "In our tests on ten oxides and oxychlorides of divalent Cu, the gap in r²SCAN with a U missed measured ones by 0.4 eV on average, and was from 1.0 too narrow to 0.4 too wide.", "r²SCAN+U+rVV10 can choose the wrong magnetic order, or give one to a crystal that really has none."], "caution": "The crystal's structure or ground state is in some doubt; see the notes after the results.", "structure": {"cell": {"a": 16.79, "b": 4.558, "c": 14.825, "beta": 115.59}, "sites": [["Cu", "2a", 0, 0, 0], ["Cu", "2b", 0.5, 0, 0], ["Ga", "4e", 0.0799, 0.0798, 0.7282], ["Ga", "4e", 0.4178, 0.6023, 0.1508], ["Se", "4e", 0.1084, 0.6063, 0.903], ["Se", "4e", 0.1812, 0.5632, 0.6605], ["Se", "4e", 0.3181, 0.0913, 0.9843], ["Se", "4e", 0.393, 0.1307, 0.2986], ["O", "4e", 0.0116, 0.7536, 0.8987], ["O", "4e", 0.0424, 0.1102, 0.3014], ["O", "4e", 0.094, 0.7121, 0.1432], ["O", "4e", 0.1271, 0.1006, 0.0475], ["O", "4e", 0.1449, 0.6309, 0.3506], ["O", "4e", 0.1798, 0.1907, 0.2449], ["O", "4e", 0.3164, 0.6783, 0.5643], ["O", "4e", 0.3535, 0.1046, 0.7111], ["O", "4e", 0.3704, 0.5728, 0.422], ["O", "4e", 0.4079, 0.2008, 0.557], ["O", "4e", 0.4562, 0.5834, 0.757], ["O", "4e", 0.4914, 0.2265, 0.887]], "relaxed_in": "r²SCAN+U+rVV10 (U = 3 eV on Cu)", "starting_structure": "a calculated one from the Materials Project"}, "values": {"sites": {"Cu1": {"Vzz_1e21_V_per_m2": -17.3, "asymmetry": 0.14, "Vzz_axis": "at 89° to its shortest bond (to O)", "isotope": "63Cu", "quadrupole_coupling_size_MHz": 91.8, "highest_NQR_line_MHz": 46.0}, "Cu2": {"Vzz_1e21_V_per_m2": -15.4, "asymmetry": 0.18, "Vzz_axis": "at 88° to its shortest bond (to O)", "isotope": "63Cu", "quadrupole_coupling_size_MHz": 82.0, "highest_NQR_line_MHz": 41.2}, "Ga1": {"Vzz_1e21_V_per_m2": -0.95, "asymmetry": 0.49, "isotope": "69Ga", "quadrupole_coupling_size_MHz": 3.93, "highest_NQR_line_MHz": 2.04}, "Ga2": {"Vzz_1e21_V_per_m2": 1.83, "asymmetry": 0.67, "isotope": "69Ga", "quadrupole_coupling_size_MHz": 7.58, "highest_NQR_line_MHz": 4.07}, "Se1": {"Vzz_1e21_V_per_m2": -36.8, "asymmetry": 0.06}, "Se2": {"Vzz_1e21_V_per_m2": -36.7, "asymmetry": 0.1}, "Se3": {"Vzz_1e21_V_per_m2": -37.0, "asymmetry": 0.11}, "Se4": {"Vzz_1e21_V_per_m2": -36.7, "asymmetry": 0.08}, "O1": {"Vzz_1e21_V_per_m2": 14.1, "asymmetry": 0.76, "isotope": "17O", "quadrupole_coupling_size_MHz": 8.71, "highest_NQR_line_MHz": 2.4}, "O2": {"Vzz_1e21_V_per_m2": 14.2, "asymmetry": 0.74, "isotope": "17O", "quadrupole_coupling_size_MHz": 8.76, "highest_NQR_line_MHz": 2.42}, "O3": {"Vzz_1e21_V_per_m2": 14.1, "asymmetry": 0.47, "isotope": "17O", "quadrupole_coupling_size_MHz": 8.71, "highest_NQR_line_MHz": 2.51}, "O4": {"Vzz_1e21_V_per_m2": 14.0, "asymmetry": 0.35, "isotope": "17O", "quadrupole_coupling_size_MHz": 8.69, "highest_NQR_line_MHz": 2.55}, "O5": {"Vzz_1e21_V_per_m2": 13.6, "asymmetry": 0.23, "isotope": "17O", "quadrupole_coupling_size_MHz": 8.43, "highest_NQR_line_MHz": 2.5}, "O6": {"Vzz_1e21_V_per_m2": 13.4, "asymmetry": 0.38, "isotope": "17O", "quadrupole_coupling_size_MHz": 8.3, "highest_NQR_line_MHz": 2.43}, "O7": {"Vzz_1e21_V_per_m2": 13.6, "asymmetry": 0.35, "isotope": "17O", "quadrupole_coupling_size_MHz": 8.44, "highest_NQR_line_MHz": 2.47}, "O8": {"Vzz_1e21_V_per_m2": 13.8, "asymmetry": 0.25, "isotope": "17O", "quadrupole_coupling_size_MHz": 8.56, "highest_NQR_line_MHz": 2.54}, "O9": {"Vzz_1e21_V_per_m2": 14.0, "asymmetry": 0.31, "isotope": "17O", "quadrupole_coupling_size_MHz": 8.66, "highest_NQR_line_MHz": 2.55}, "O10": {"Vzz_1e21_V_per_m2": 13.7, "asymmetry": 0.5, "isotope": "17O", "quadrupole_coupling_size_MHz": 8.46, "highest_NQR_line_MHz": 2.43}, "O11": {"Vzz_1e21_V_per_m2": 14.1, "asymmetry": 0.75, "isotope": "17O", "quadrupole_coupling_size_MHz": 8.71, "highest_NQR_line_MHz": 2.4}, "O12": {"Vzz_1e21_V_per_m2": 13.8, "asymmetry": 0.77, "isotope": "17O", "quadrupole_coupling_size_MHz": 8.57, "highest_NQR_line_MHz": 2.35}}}, "ground_state": {"method": "r²SCAN+U+rVV10", "program": "dft", "energy_above_hull_meV_per_atom": 0, "magnetic_order": "antiferromagnetic", "kind_of_order_is_decided_in_this_method": false}, "notes_on_the_results": {"notes": ["By Löwdin's projections, Cu1's d orbitals hold 9.24 electrons, and dxy + dx²−y² − (dxz + dyz)/2 − dz² is −0.68, with z along the axis of Vzz; Cu2's d orbitals hold 9.25 electrons, and dxy + dx²−y² − (dxz + dyz)/2 − dz² is −0.67, with z along the axis of Vzz. These counts move charge from anions to cations, so they compare only between sites with like neighbours, and to about 0.03 electron. A positive imbalance makes Vzz more positive, but uneven p orbitals, which aren't counted, often outweigh it.", "The remaining notes are on the crystal's structure and ground state.", "The magnetic order is undecided, since the lowest states are too close to rank with confidence.", "The gap depends on the order: in r²SCAN+U+rVV10 and on the same k-points, another state, with a net moment of 0.5 μB per formula unit, has a gap that is 0.07 eV narrower.", "The electrons with a U may settle in several states, and this is the lowest that a search found in this cell."]}, "run_times": {"this_property": ["r²SCAN+U+rVV10 single point with electric field gradients (76 atoms, 48 k-points, spin-polarised): 11 min on 16 vCPUs (AMD EPYC).", "r²SCAN+U+rVV10 single point (76 atoms, 48 k-points, spin-polarised): 4.4 min on 32 vCPUs (AMD EPYC).", "Together these used 5.2 vCPU-hours."]}}